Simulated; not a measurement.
{"property": "core-level binding energies and their shifts (XPS)", "surface": "bare Si(100), with buckled dimers (p(2×2))", "species": "AsH3 (arsine), after a reaction on the surface. It is split into AsH2 (bonded to the surface's Si) and H (bonded to the surface's Si). Within the adsorbate 1 As–H bond opened.", "series": ["Core levels of the products of the adsorption of the hydrides of Ge, As, Se and Br on bare Si(100), with buckled dimers (p(2×2)), changing the element", "Core levels of the products of the adsorption of the hydrides of group 15 on bare Si(100), with buckled dimers (p(2×2)), changing the element", "Core levels of the products of the adsorption of the compounds MH3 on bare Si(100), with buckled dimers (p(2×2)), changing the central atom M", "Core levels of the products of the adsorption of AsH3 on the bare (100) faces of group IV, changing the crystal", "Core levels of the products of the adsorption of AsH3 on Si(100), changing how the surface is ended"], "slab": "The slab was cut from the bulk crystal, with 7 atomic layers and an H-capped back. The lowest 2 layers and their H are held. Here its cell has 56 Si, 19 H and As in all, on 1.18 nm², which makes 0.85 of the added species per nm². The p(2×2) buckling stands in for the real face's closely related c(4×2).", "definition": "A binding energy is the energy that takes one electron out of that atom's core shell, with the other electrons relaxed and the nuclei held, as in the main line of an X-ray photoelectron spectrum (XPS). It counts from the clean face's vacuum level, with the substrate's own lines held where they are on the clean face, as spectra are aligned in practice. A measured spectrum counts from the sample's Fermi level, and so lies several eV lower, so it's the distances between the lines here, the substrate's included, that compare with one. A shift is this line less the other, so that a positive one is a higher binding energy. Its initial-state part is the change in the depth of the shell's Kohn–Sham level without a hole, and its final-state part is the rest, which is negative where the hole is better screened. Satellites, multiplets and vibrations are left out.", "method": "Plane-wave PAW DFT in VASP 6.6.1, in r²SCAN, HSE06 and PBEsol, all on that one structure, with a cutoff of 450 eV, real-space projectors, Gaussian smearing of 0.05 eV, a shifted 2×2 mesh, and the Coulomb kernel cut off across the vacuum. The PAW files are Si_GW, H and As_GW. Each energy is the difference of two self-consistent total energies, with and without the hole (ΔSCF). The hole is spherical and has no spin, and the rest of the core is frozen. The runs have no spin. The electron leaves the slab. Our own classical correction turns the thin slab, with a hole in every cell, into a thick solid with one hole. It treats the hole as a charge in a layered dielectric (after Komsa and Pasquarello, Phys. Rev. Lett. 110, 095505, 2013), whose permittivity is the slab's own answer to a field in r²SCAN. With a hole the bands' fillings are held, with few or no empty bands, so VASP's warnings of too few bands and of their order are expected. The energy is minimised until a step gains under 3 meV, or for at most 16 steps (twice, if those still gain over 30), in PBEsol from the ground state's orbitals, and then in each other functional from the last one's. That aims at the state which grows out of the ground state, though where the hole pulls an empty level down, electrons can drift into it. HSE06 took one point of that mesh, plus r²SCAN's change from there to the whole mesh. Charges are Bader's, from critic2, and count the hole's own. They're only a rough guide to a shift, since a hole makes its atom's basin swell, and the border between two atoms of one element moves easily. So a species' gain of Bader electrons overstates what the hole draws from the slab, most of all where its atom is bonded to the surface. A bond here is a distance within about 0.4 Å of the sum of two covalent radii.", "scale": "The calculation gives only differences, so each functional is made to match one measured line of each element, which no shift depends on: As 3d5/2 at 41.7 eV from the Fermi level in arsenic (as given by the X-Ray Data Booklet), with HSE06 made to match r²SCAN on AsH3 gas instead; Si 2p3/2 at 107.1 eV in SiH4 gas (our estimate from the 107.3 eV that Ozaki et al., 2016 give for Si 2p, which we take for the doublet's centre). ", "known_errors": "Our lab check was on bare and ended faces of Si, Ge, diamond and SiC, small organic molecules on Si and Ge, and bare III–V faces. r²SCAN missed 31 measured shifts between two lines of one element in one sample by 0.12 eV on average, or 25% of their mean size (HSE06 by 0.12 eV and PBEsol by 0.14 eV), and by 0.6 at most, and had the right sign in 24 of the 25 of 0.2 eV or more. It missed 6 distances between lines of unlike elements by 0.17 eV on average, or 0.06% (HSE06 by 0.16 eV and PBEsol by 0.24 eV), and by 0.3 at most. In a change of those from one species or surface to another it missed by 0.23 eV, or 25% of the changes' mean size. That met our own marks. It had no case like this one, with such a species on this sort of substrate, so these values' errors may be larger. The scale of As is set in a metallic crystal, and carries over to other materials less well. On such scales r²SCAN's binding energies of gases were off from measurements by -0.1 to +0.1 eV for Sn, -1.2 to -0.3 eV for Ti, -1.1 to -0.3 eV for Cr, +0.3 to +0.4 eV for Fe and +0.2 to +0.9 eV for Co (at most 0.3%), and no other element was tested. A distance between such a line and another element's has that error too, and shifts between like compounds should be surer. On the molecules by which we chose the PAW files, r²SCAN's shifts differed on average from those of all-electron PySCF, whose whole core relaxes, by 0.07 eV for As (3%; 3 molecules; 0.03 eV in the final-state part alone) and 0.18 eV for Si (7%; 6 molecules; 0.11 eV in the final-state part alone). In tests on a few insulators and semiconductors, a line moved by 0.03 eV on average and 0.16 at most with the holes twice as far apart, at the same coverage (21 holes, in PBEsol); by 0.03 eV on average and 0.10 at most with a thicker slab (9 holes, in PBEsol); by 0.01 eV on average and 0.08 at most with a finer k-mesh (15 holes, in PBEsol); by 0.03 eV on average and 0.13 at most with a cutoff of 600 eV and exact projectors (9 holes, in r²SCAN). No shift of a surface species from a free molecule was checked against measurements, and such a one also has the error of the face's vacuum level. The lines are for this coverage, and include the field of the species in the other cells. In three PBEsol tests outside metals, a quarter of the coverage moved a line by 0.14 to 0.37 eV, or 14 to 27% of the species' change to the vacuum level. A line also depends on its structure: bonds 0.02 Å shorter moved one molecule's Hf 4f by 0.22 eV.", "substrate": {"about": "Its own lines are of a hole on one atom near the clean slab's middle, which is only 4 Å under its outermost atoms, moved by their initial-state shifts to the mean of that element's atoms there.", "binding_energy_eV": {"Si 2p3/2": {"r²SCAN": 104.24, "HSE06": 104.29, "PBEsol": 104.34}}, "standard_deviation_of_those_atoms'_levels_in_r²SCAN_eV": {"Si": 0.17}, "electronic_permittivity_in_the_slab's_middle_in_r²SCAN": 13.1, "change_of_the_vacuum_level_from_the_clean_face's_in_r²SCAN_eV": -0.08}, "lines": [{"line": "As 3d5/2", "atom": "As1", "which_is": "As in AsH2, bonded to 2 H, and to Si of the surface", "atoms_like_it_with_itself": 1, "bond_lengths_ang": {"H": [1.52, 1.53], "surface Si": [2.38]}, "height_over_the_clean_face's_outermost_heavy_atom_ang": 1.9, "binding_energy_eV": {"r²SCAN": 46.42, "HSE06": 46.42, "PBEsol": 46.38}, "shifts": [{"from": "free AsH3's As bonded to 3 H", "eV": {"r²SCAN": -2.53, "HSE06": -2.53, "PBEsol": -2.53}, "initial-state_part_in_r²SCAN_eV": 0.19, "final-state_part_in_r²SCAN_eV": -2.72}], "in_r²SCAN": {"bader_charge_without_and_with_the_hole_e": [0.15, 0.02], "species'_gain_of_bader_electrons_with_the_hole": 0.57, "correction_for_the_hole's_images_already_included_eV": 2.59}}, {"line": "Si 2p3/2", "atom": "Si2", "which_is": "surface Si bonded to 3 Si, and to As of the species", "atoms_like_it_with_itself": 1, "bond_lengths_ang": {"Si": [2.35, 2.36, 2.45], "species As": [2.38]}, "height_over_the_clean_face's_outermost_heavy_atom_ang": -0.2, "binding_energy_eV": {"r²SCAN": 104.19, "HSE06": 104.22, "PBEsol": 104.32}, "shifts": [{"from": "the substrate's own line", "eV": {"r²SCAN": -0.05, "HSE06": -0.07, "PBEsol": -0.02}, "initial-state_part_in_r²SCAN_eV": -0.07, "final-state_part_in_r²SCAN_eV": 0.02}], "in_r²SCAN": {"bader_charge_without_and_with_the_hole_e": [0.28, -1.07], "correction_for_the_hole's_images_already_included_eV": 2.37}}, {"line": "Si 2p3/2", "atom": "Si3", "which_is": "surface Si bonded to H and 3 Si", "atoms_like_it_with_itself": 1, "bond_lengths_ang": {"H": [1.49], "Si": [2.35, 2.35, 2.38]}, "height_over_the_clean_face's_outermost_heavy_atom_ang": -0.3, "binding_energy_eV": {"r²SCAN": 104.62, "HSE06": 104.69, "PBEsol": 104.64}, "shifts": [{"from": "the substrate's own line", "eV": {"r²SCAN": 0.37, "HSE06": 0.4, "PBEsol": 0.3}, "initial-state_part_in_r²SCAN_eV": 0.18, "final-state_part_in_r²SCAN_eV": 0.19}], "in_r²SCAN": {"bader_charge_without_and_with_the_hole_e": [0.67, -0.71], "correction_for_the_hole's_images_already_included_eV": 2.31}}], "agreement_of_the_functionals": {"shifts_whose_sign_they_agree_on": 2, "shifts_whose_sign_they_disagree_on": 0, "other_shifts_within_0.1_eV_of_zero_in_one_or_more": 1, "their_mean_span": "0.05 eV, or 5% of the shifts' mean size"}, "clean_face's_top_atoms'_binding_energies_in_r²SCAN_eV": ["Si bonded to 3 Si, 0.0 Å deep: 103.74", "Si bonded to 4 Si, 1.5 Å deep: 104.27", "Si bonded to 3 Si, 0.7 Å deep: 104.46"], "structure": {"about": "In Å, with z along the outward normal. The atoms with lines are numbered, and the rest of the species and the slab's nearest atoms follow.", "cell_ang": [[10.872, 0.0, 0.0], [0.0, 10.872, 0.0], [0.0, 0.0, 22.0]], "atoms": ["As1 0.00 0.00 0.00", "Si2 0.79 -0.59 -2.17", "Si3 -1.96 -3.28 -2.23", "H 1.23 0.85 0.27", "H -0.77 1.20 -0.55", "H -2.25 -3.08 -0.78", "Si -3.76 -4.19 -3.45", "Si -1.02 -1.47 -3.40", "Si 1.73 1.20 -3.38", "Si -0.29 -4.93 -2.64", "Si 2.51 -2.31 -1.93", "Si -2.90 -7.78 -1.95", "Si 3.38 2.17 -1.96", "Si 0.22 -2.82 -4.87", "Si 2.95 -0.07 -4.90", "Si -2.45 -5.51 -4.93"]}, "run_times": ["the ground state of a slab in VASP, in PBEsol and then r²SCAN, with its answer to a field (76 atoms): 369 s on 16 vCPUs (AMD EPYC).", "the ground state of a slab in VASP, in PBEsol and then r²SCAN and then HSE06 (76 atoms): 464 s on 16 vCPUs (AMD EPYC).", "a core hole of a slab in VASP, in PBEsol and then r²SCAN, 3 runs (76 atoms): 179 to 210 s each on 16 vCPUs (AMD EPYC).", "a core hole of a slab in VASP, in PBEsol and then r²SCAN and then HSE06, 3 runs (76 atoms): 316 to 389 s each on 16 vCPUs (AMD EPYC)."]}